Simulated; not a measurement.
{"formula": "MgCl2·H2O", "space_group": "Pnma", "property": "electronic permittivity and Born charges", "method": {"name": "HSE06 perturbation theory, with the ions held, on the structure from r²SCAN+rVV10", "program": "dft", "known_error": "In our tests of HSE06 on 19 crystals without moments, the electronic permittivity was typically 2% from the measured one, and at worst 35% too low, but no tested crystal was molecular or hydrogen-bonded."}, "notes": ["The indices and the reflectance, at normal incidence, hold well below the gap and above the vibrations, and the polarisability is by Clausius and Mossotti's relation. A single permittivity is a mean over directions, and the single index and the reflectance follow from the mean electronic permittivity. The principal indices are listed lowest first, and the birefringence is their spread.", "Tensors have x along a and y in the plane of a and b, and a Born tensor is that of the atom at its site's listed position, with a row for each direction of the field. An element's sites are numbered in the structure's order.", "The structure's stability wasn't tested in HSE06.", "The remaining notes are on the crystal's structure and ground state.", "The gap in r²SCAN+rVV10 is typically 20 to 30% too narrow, by our tests."], "structure": {"cell": {"a": 8.827, "b": 3.61, "c": 11.238}, "sites": [["Mg", "4c", 0.1839, 0.25, 0.0216], ["O", "4c", 0.3357, 0.25, 0.1531], ["H", "4c", 0.3106, 0.25, 0.2373], ["H", "4c", 0.4452, 0.25, 0.1447], ["Cl", "4c", 0.1873, 0.25, 0.4098], ["Cl", "4c", 0.4672, 0.25, 0.627]], "relaxed_in": "r²SCAN+rVV10", "starting_structure": "a measured one from the Crystallography Open Database"}, "values": {"electronic_permittivity": 2.55, "refractive_index": 1.6, "principal_refractive_indices": [1.583, 1.592, 1.612], "birefringence": 0.029, "reflectance_below_the_gap": 0.053, "electronic_polarisability_Å3_per_formula_unit": 7.27, "electronic_permittivity_tensor": [[2.6, 0, 0], [0, 2.54, 0], [0, 0, 2.51]], "born_charges_e": [{"site": "Mg", "mean": 2.07, "tensor": [[2.04, 0, 0], [0, 2.32, 0], [-0.05, 0, 1.85]]}, {"site": "O", "mean": -1.16, "tensor": [[-1.35, 0, 0.07], [0, -0.79, 0], [0.06, 0, -1.32]]}, {"site": "H1", "mean": 0.58, "tensor": [[0.43, 0, -0.22], [0, 0.38, 0], [-0.23, 0, 0.94]]}, {"site": "H2", "mean": 0.61, "tensor": [[1.06, 0, -0.21], [0, 0.36, 0], [-0.19, 0, 0.4]]}, {"site": "Cl1", "mean": -1.08, "tensor": [[-1.17, 0, -0.2], [0, -1.09, 0], [-0.18, 0, -0.97]]}, {"site": "Cl2", "mean": -1.03, "tensor": [[-1.02, 0, 0.01], [0, -1.17, 0], [-0.03, 0, -0.9]]}]}, "ground_state": {"method": "r²SCAN+rVV10", "program": "dft", "energy_above_hull_meV_per_atom": 0, "magnetic_order": "none"}, "run_times": {"this_property": ["HSE06 single point (24 atoms, 8 k-points): 13 s on 16 vCPUs (AMD EPYC).", "HSE06 DFPT permittivity and Born charges with their ground state (24 atoms, 8 k-points, further k-points of its own for the field's response): 44 s on 16 vCPUs (AMD EPYC).", "Together these used 15 vCPU-minutes."]}}